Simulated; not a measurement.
{"formula": "SrBe6ON4", "space_group": "C2/c", "property": "spin–orbit splittings at the band edges", "method": {"name": "r²SCAN with spin–orbit coupling", "program": "dft", "known_error": "In our tests on 11 semiconductors with no atom heavier than tellurium, r²SCAN's split-off energies were typically 5% under the measured ones (in Carrier and Wei, arXiv:cond-mat/0403409), while its gaps are usually too narrow, and its spin splittings have had only one test against measurement (Sakano et al., arXiv:1205.3005)."}, "notes": ["The bands, and so the gap, were made self-consistent with spin–orbit coupling, with no atom moved.", "The crystal has an inversion, which with time reversal keeps every level twofold, so no band's spins are split.", "Coordinates of k are in the reciprocal axes of the conventional cell.", "The remaining notes are on the crystal's structure and ground state.", "The gap in r²SCAN is typically 20 to 30% too narrow, by our tests."], "structure": {"cell": {"a": 13.894, "b": 5.752, "c": 4.979, "beta": 90.21}, "sites": [["Sr", "4e", 0, 0.2046, 0.25], ["Be", "8f", 0.1123, 0.3607, 0.7461], ["Be", "8f", 0.1963, 0.1092, 0.9369], ["Be", "8f", 0.2036, 0.3611, 0.3952], ["O", "4e", 0, 0.6586, 0.25], ["N", "8f", 0.1674, 0.3877, 0.0666], ["N", "8f", 0.1694, 0.1346, 0.5981]], "relaxed_in": "r²SCAN", "starting_structure": "a calculated one from the Open Quantum Materials Database"}, "values": {"r²SCAN_gap_without_the_coupling_eV": 3.8, "r²SCAN_gap_with_the_coupling_eV": 3.8, "valence_top_at": "zone-boundary point k = (1, 0, 0)", "conduction_bottom_at": "near k = (0.96, 0, −0.48)", "valence_spin_splitting_meV": 0, "valence_spin_splitting_coefficient_α_eV_Å": 0, "conduction_spin_splitting_meV": 0, "conduction_spin_splitting_coefficient_α_eV_Å": 0}, "ground_state": {"method": "r²SCAN", "program": "dft", "energy_above_hull_meV_per_atom": 0, "magnetic_order": "none"}, "notes_on_the_results": {"notes": ["Without the coupling, neither edge is a threefold level that lies clear of the other bands, so no split-off energy is given."]}, "run_times": {"this_property": ["r²SCAN+SOC single point with band energies (24 atoms, 48 k-points, with a search for the band edges over many further k-points): 15 s on 16 vCPUs (Intel Xeon)."]}}